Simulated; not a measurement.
{"formula": "Eu3NbO6", "space_group": "P2_1/c", "property": "magnetic ground state among collinear orders", "method": {"name": "r²SCAN", "program": "dft", "known_error": "On compounds whose moments are Eu's in our tests, it told rightly whether a magnet has a net moment or is an antiferromagnet in 40 of 65, gave a net moment to 25 of the 51 antiferromagnets, and gave moments to all 6 that have no magnetic order. Its competing phases and elements may have used one too. Put on one zero, their energies agreed within 0.13 meV per atom in nine of ten, but about one magnetic run in fifty ended in another state."}, "notes": ["The moments are spins alone, and a site's is that within a sphere whose radius is about 0.4 of its atom's shortest bond.", "A label such as Eu1 counts that element's sites, in the structure's order.", "r²SCAN can make the volume of a compound of divalent Eu 5% too small.", "r²SCAN puts europium's filled 4f states too high, so the real gap may be much wider than r²SCAN's."], "caution": "Some of these results are doubtful; see the notes after them.", "structure": {"cell": {"a": 5.75, "b": 6.009, "c": 10.078, "beta": 124.76}, "sites": [["Eu", "2a", 0, 0, 0], ["Eu", "4e", 0.2633, 0.0567, 0.7456], ["Nb", "2d", 0.5, 0, 0.5], ["O", "4e", 0.1573, 0.0508, 0.274], ["O", "4e", 0.2732, 0.6786, 0.0546], ["O", "4e", 0.3983, 0.2233, 0.07]], "relaxed_in": "r²SCAN", "starting_structure": "a calculated one from the Materials Project"}, "values": {"magnetic_order": "ferromagnetic", "kind_of_order_is_decided_in_this_method": false, "net_moment_μB_per_formula_unit": 20.0, "magnetisation_T": 1.63, "site_moments_μB": {"Eu1": 6.34, "Eu2": 6.49, "Nb": 0.04, "O1": -0.04, "O2": -0.03, "O3": -0.04}, "list_of_orders": [{"order": "parallel spins", "energy_meV_per_magnetic_atom": 0}, {"order": "spins opposed in none of the Eu1–Eu2 pairs at 3.35 Å, all at 3.50 Å, none at 3.66 Å, half of the Eu2–Eu2 pairs at 5.55 Å and all of the Eu1–Eu1 pairs at 5.75 Å", "energy_meV_per_magnetic_atom": 3.6}, {"order": "spins opposed in none of the Eu1–Eu2 pairs at 3.35 Å, none at 3.50 Å, all at 3.66 Å, half of the Eu2–Eu2 pairs at 5.55 Å and all of the Eu1–Eu1 pairs at 5.75 Å", "energy_meV_per_magnetic_atom": 4.6}, {"order": "spins opposed in none of the Eu1–Eu2 pairs at 3.35 Å, all at 3.50 Å, all at 3.66 Å, all of the Eu2–Eu2 pairs at 5.55 Å and none of the Eu1–Eu1 pairs at 5.75 Å", "energy_meV_per_magnetic_atom": 7.2}]}, "ground_state": {"method": "r²SCAN", "program": "dft", "energy_above_hull_meV_per_atom": 0}, "notes_on_the_results": {"notes": ["By their coarse meshes of k-points, the list's energies can be several meV off.", "Its Eu has a moment of about 6 μB, which marks it as trivalent, or nearly so. The real trivalent ion has no moment in its ground state, since its orbital moment, which is left out here, cancels its spin. r²SCAN also puts its one empty majority-spin 4f level at or just above the Fermi level, which closes any real gap or makes it far too narrow.", "The magnetic order is undecided, since the lowest states are too close to rank with confidence. One of them has opposed spins and no net moment, and the values are for another. The pairs that O bridges at over 140° are Eu–O–Eu at 5.55 Å (152 to 156°).", "This is the lowest state found from 20 collinear starts. The list's distances and energies, per Eu, are from rougher runs with fewer k-points, on the structure relaxed from parallel spins. With the full k-points, and relaxed only where that promised a gain, the best other state lies 3.6 meV per Eu higher. The list leaves out further states, from +5.3 up."]}}